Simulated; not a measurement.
{"series": "A molecule breaks one of a surface atom's bonds (the etchant: Cl₂; the proton's relay: none; the atom's end groups: F₃; the atom's bonds to the solid: 1; the earlier steps: 2 × HF; the kind of bond: one to the solid)", "what_changes": "the surface and its site", "about": "These values are gathered from the members' own records, and the series may have further members that aren't given here. A pair of members is compared in the methods that have both. The methods disagree on it if two put it in opposite orders, each by more than any stated margin, and it's otherwise too close to tell if one is within that margin. Signs are counted likewise. A percentage is null where the mean size is within the margin. Agreement between methods doesn't show that they're right.", "quantities": [{"quantity": "the barrier from the lowest earlier minimum on the surface to the saddle, in eV", "methods_and_checks": ["Plane-wave PAW DFT on slabs in VASP 6.6.1, with no zero-point terms. A learned potential proposed the structures, r²SCAN+rVV10 converged them, and any other method is a single point on those. Where 17 saddles from the same search were set against experiments, mostly for small molecules on silicon and metals, r²SCAN+rVV10's energy from the gas was off by 0.38 eV on average (70% of their mean size), and too low in 16. Against seven measured activation energies of eliminations from silanes, halodisilanes and germanes in the gas, r²SCAN+rVV10 with zero-point terms was off by 0.18 eV on average (8%), and missed our mark on the changes between like reactions (0.28 eV off, or about 100% of their mean size). On those molecules ωB97M-V (7%) and CCSD(T) (5%) met our marks. The highest step of one atom's removal didn't predict the measured activation energies of eight whole etches of Si and SiO₂, and missed our mark. Three of those, all by halogens or their atoms, had a stage for which no path to a stable product was found, and the other five were off by 0.8 eV on average (about 80%). These checks, and any counts of repeated searches, are from calculations in our DFT code, another code. The quickest 26 of 28 steps that were searched afresh in both codes had the same sort of outcome, though in one a search found only a part of the path. Their r²SCAN+rVV10 barriers and other energies differed by a mean 0.018 eV (under 2%), and by at most 0.05 eV but for two reaction energies (0.13 and 0.28 eV), whose searches probably found different products. The other 2 weren't compared. RPBE has no dispersion term, so can put a state that dispersion binds, as it does a large adsorbed molecule, far too high. The methods' agreement is therefore also counted without it. A value “on a cluster” is a hybrid's on the slab, corrected to the named method on a cluster that is cut from it, and so isn't independent of that hybrid's."], "members": [{"member": "amorphous SiO₂ with 1.4 free OH per nm²; site 2; (*O)SiF₃; bond to *O (a back bond)", "note": "Its value was withheld."}, {"member": "amorphous SiO₂ with 4.1 OH per nm²; site 1; (*O)SiF₃; bond to *O (a back bond)", "note": "Its value was withheld."}, {"member": "amorphous SiO₂ with 4.1 OH per nm²; site 3; (*O)SiF₃; bond to *O (a back bond)", "note": "Its value was withheld."}, {"member": "α-cristobalite SiO₂(101) with 4.9 NH₂ per nm²; site 1; (*O)SiF₃; bond to *O (a back bond)", "note": "Its own record lists a doubt.", "r²SCAN+rVV10": 3.19, "CCSD(T) on a cluster": 3.73, "HSE06-D3(BJ)": 3.35, "rev-vdW-DF2": 3.03, "RPBE": 3.11, "ωB97M-V on a cluster": 3.72}, {"member": "α-cristobalite SiO₂(101) with 4.9 single silanols per nm²; site 1; (*O)SiF₃; bond to *O (a back bond)", "note": "Its own record lists a doubt. Its saddle is very loose, or another motion's.", "r²SCAN+rVV10": 2.93, "CCSD(T) on a cluster": 3.52, "HSE06-D3(BJ)": 3.2, "rev-vdW-DF2": 2.67, "RPBE": 2.67, "ωB97M-V on a cluster": 3.58}, {"member": "α-quartz SiO₂(10-10) with 7.6 vicinal silanols per nm²; site 1; (*O)SiF₃; bond to *O (a back bond)", "note": "Its value was withheld."}, {"member": "β-Si₃N₄(0001) with 6.0 NH₂ and 6.0 NH per nm²; site 1; (*N)SiF₃; bond to *N (a back bond)", "note": "Its own record lists a doubt. It counts from a form of the surface 0.13 eV below the prepared one.", "r²SCAN+rVV10": 1.19, "HSE06-D3(BJ)": 1.41, "rev-vdW-DF2": 1.07, "RPBE": 1.44, "ωB97M-V on a cluster": 1.75}], "agreement": {"margin": 0.03, "all methods but CCSD(T) on a cluster and RPBE and ωB97M-V on a cluster": {"on_each_member's_sign": {"agree": 3, "disagree": 0}, "on_each_pair's_order": {"agree": 3, "disagree": 0}}, "all methods": {"on_each_member's_sign": {"agree": 3, "disagree": 0}, "on_each_pair's_order": {"agree": 3, "disagree": 0}}, "HSE06-D3(BJ) against r²SCAN+rVV10": {"on_each_member's_sign": {"agree": 3, "disagree": 0}, "on_each_pair's_order": {"agree": 3, "disagree": 0}, "mean_difference": 0.217, "mean_absolute_difference_as_percent_of_the_mean_size": 8.9, "mean_absolute_difference_in_changes_between_members_as_percent_of_their_mean_size": 5.5}, "rev-vdW-DF2 against r²SCAN+rVV10": {"on_each_member's_sign": {"agree": 3, "disagree": 0}, "on_each_pair's_order": {"agree": 3, "disagree": 0}, "mean_difference": -0.18, "mean_absolute_difference_as_percent_of_the_mean_size": 7.4, "mean_absolute_difference_in_changes_between_members_as_percent_of_their_mean_size": 7.0}, "RPBE against r²SCAN+rVV10": {"on_each_member's_sign": {"agree": 3, "disagree": 0}, "on_each_pair's_order": {"agree": 3, "disagree": 0}, "mean_difference": -0.03, "mean_absolute_difference_as_percent_of_the_mean_size": 8.1, "mean_absolute_difference_in_changes_between_members_as_percent_of_their_mean_size": 25.5}, "ωB97M-V on a cluster against r²SCAN+rVV10": {"on_each_member's_sign": {"agree": 3, "disagree": 0}, "on_each_pair's_order": {"agree": 3, "disagree": 0}, "mean_difference": 0.58, "mean_absolute_difference_as_percent_of_the_mean_size": 23.8, "mean_absolute_difference_in_changes_between_members_as_percent_of_their_mean_size": 6.0}, "CCSD(T) on a cluster against r²SCAN+rVV10": {"on_each_member's_sign": {"agree": 2, "disagree": 0}, "on_each_pair's_order": {"agree": 1, "disagree": 0}, "mean_difference": 0.565, "mean_absolute_difference_as_percent_of_the_mean_size": 18.5, "mean_absolute_difference_in_changes_between_members_as_percent_of_their_mean_size": 19.2}}}, {"quantity": "the largest rise on the whole way from the reactants to the products, any desorption included, in eV", "methods_and_checks": ["Plane-wave PAW DFT on slabs in VASP 6.6.1, with no zero-point terms. A learned potential proposed the structures, r²SCAN+rVV10 converged them, and any other method is a single point on those. Where 17 saddles from the same search were set against experiments, mostly for small molecules on silicon and metals, r²SCAN+rVV10's energy from the gas was off by 0.38 eV on average (70% of their mean size), and too low in 16. Against seven measured activation energies of eliminations from silanes, halodisilanes and germanes in the gas, r²SCAN+rVV10 with zero-point terms was off by 0.18 eV on average (8%), and missed our mark on the changes between like reactions (0.28 eV off, or about 100% of their mean size). On those molecules ωB97M-V (7%) and CCSD(T) (5%) met our marks. The highest step of one atom's removal didn't predict the measured activation energies of eight whole etches of Si and SiO₂, and missed our mark. Three of those, all by halogens or their atoms, had a stage for which no path to a stable product was found, and the other five were off by 0.8 eV on average (about 80%). These checks, and any counts of repeated searches, are from calculations in our DFT code, another code. The quickest 26 of 28 steps that were searched afresh in both codes had the same sort of outcome, though in one a search found only a part of the path. Their r²SCAN+rVV10 barriers and other energies differed by a mean 0.018 eV (under 2%), and by at most 0.05 eV but for two reaction energies (0.13 and 0.28 eV), whose searches probably found different products. The other 2 weren't compared. RPBE has no dispersion term, so can put a state that dispersion binds, as it does a large adsorbed molecule, far too high. The methods' agreement is therefore also counted without it. A value “on a cluster” is a hybrid's on the slab, corrected to the named method on a cluster that is cut from it, and so isn't independent of that hybrid's."], "members": [{"member": "amorphous SiO₂ with 1.4 free OH per nm²; site 2; (*O)SiF₃; bond to *O (a back bond)", "note": "Its value was withheld."}, {"member": "amorphous SiO₂ with 4.1 OH per nm²; site 1; (*O)SiF₃; bond to *O (a back bond)", "note": "Its value was withheld."}, {"member": "amorphous SiO₂ with 4.1 OH per nm²; site 3; (*O)SiF₃; bond to *O (a back bond)", "note": "Its value was withheld."}, {"member": "α-cristobalite SiO₂(101) with 4.9 NH₂ per nm²; site 1; (*O)SiF₃; bond to *O (a back bond)", "note": "Its own record lists a doubt.", "r²SCAN+rVV10": 3.19, "CCSD(T) on a cluster": 3.73, "HSE06-D3(BJ)": 3.35, "rev-vdW-DF2": 3.03, "RPBE": 3.11, "ωB97M-V on a cluster": 3.72}, {"member": "α-cristobalite SiO₂(101) with 4.9 single silanols per nm²; site 1; (*O)SiF₃; bond to *O (a back bond)", "note": "Its own record lists a doubt. Its saddle is very loose, or another motion's.", "r²SCAN+rVV10": 2.93, "CCSD(T) on a cluster": 3.52, "HSE06-D3(BJ)": 3.2, "rev-vdW-DF2": 2.67, "RPBE": 2.75, "ωB97M-V on a cluster": 3.58}, {"member": "α-quartz SiO₂(10-10) with 7.6 vicinal silanols per nm²; site 1; (*O)SiF₃; bond to *O (a back bond)", "note": "Its value was withheld."}, {"member": "β-Si₃N₄(0001) with 6.0 NH₂ and 6.0 NH per nm²; site 1; (*N)SiF₃; bond to *N (a back bond)", "note": "Its own record lists a doubt. It counts from a form of the surface 0.13 eV below the prepared one.", "r²SCAN+rVV10": 1.19, "HSE06-D3(BJ)": 1.41, "rev-vdW-DF2": 1.07, "RPBE": 1.48, "ωB97M-V on a cluster": 1.75}], "agreement": {"margin": 0.03, "all methods but CCSD(T) on a cluster and RPBE and ωB97M-V on a cluster": {"on_each_member's_sign": {"agree": 3, "disagree": 0}, "on_each_pair's_order": {"agree": 3, "disagree": 0}}, "all methods": {"on_each_member's_sign": {"agree": 3, "disagree": 0}, "on_each_pair's_order": {"agree": 3, "disagree": 0}}, "HSE06-D3(BJ) against r²SCAN+rVV10": {"on_each_member's_sign": {"agree": 3, "disagree": 0}, "on_each_pair's_order": {"agree": 3, "disagree": 0}, "mean_difference": 0.217, "mean_absolute_difference_as_percent_of_the_mean_size": 8.9, "mean_absolute_difference_in_changes_between_members_as_percent_of_their_mean_size": 5.5}, "rev-vdW-DF2 against r²SCAN+rVV10": {"on_each_member's_sign": {"agree": 3, "disagree": 0}, "on_each_pair's_order": {"agree": 3, "disagree": 0}, "mean_difference": -0.18, "mean_absolute_difference_as_percent_of_the_mean_size": 7.4, "mean_absolute_difference_in_changes_between_members_as_percent_of_their_mean_size": 7.0}, "RPBE against r²SCAN+rVV10": {"on_each_member's_sign": {"agree": 3, "disagree": 0}, "on_each_pair's_order": {"agree": 3, "disagree": 0}, "mean_difference": 0.01, "mean_absolute_difference_as_percent_of_the_mean_size": 7.5, "mean_absolute_difference_in_changes_between_members_as_percent_of_their_mean_size": 23.5}, "ωB97M-V on a cluster against r²SCAN+rVV10": {"on_each_member's_sign": {"agree": 3, "disagree": 0}, "on_each_pair's_order": {"agree": 3, "disagree": 0}, "mean_difference": 0.58, "mean_absolute_difference_as_percent_of_the_mean_size": 23.8, "mean_absolute_difference_in_changes_between_members_as_percent_of_their_mean_size": 6.0}, "CCSD(T) on a cluster against r²SCAN+rVV10": {"on_each_member's_sign": {"agree": 2, "disagree": 0}, "on_each_pair's_order": {"agree": 1, "disagree": 0}, "mean_difference": 0.565, "mean_absolute_difference_as_percent_of_the_mean_size": 18.5, "mean_absolute_difference_in_changes_between_members_as_percent_of_their_mean_size": 19.2}}}, {"quantity": "the saddle's energy from the gas, in eV", "methods_and_checks": ["Plane-wave PAW DFT on slabs in VASP 6.6.1, with no zero-point terms. A learned potential proposed the structures, r²SCAN+rVV10 converged them, and any other method is a single point on those. Where 17 saddles from the same search were set against experiments, mostly for small molecules on silicon and metals, r²SCAN+rVV10's energy from the gas was off by 0.38 eV on average (70% of their mean size), and too low in 16. Against seven measured activation energies of eliminations from silanes, halodisilanes and germanes in the gas, r²SCAN+rVV10 with zero-point terms was off by 0.18 eV on average (8%), and missed our mark on the changes between like reactions (0.28 eV off, or about 100% of their mean size). On those molecules ωB97M-V (7%) and CCSD(T) (5%) met our marks. The highest step of one atom's removal didn't predict the measured activation energies of eight whole etches of Si and SiO₂, and missed our mark. Three of those, all by halogens or their atoms, had a stage for which no path to a stable product was found, and the other five were off by 0.8 eV on average (about 80%). These checks, and any counts of repeated searches, are from calculations in our DFT code, another code. The quickest 26 of 28 steps that were searched afresh in both codes had the same sort of outcome, though in one a search found only a part of the path. Their r²SCAN+rVV10 barriers and other energies differed by a mean 0.018 eV (under 2%), and by at most 0.05 eV but for two reaction energies (0.13 and 0.28 eV), whose searches probably found different products. The other 2 weren't compared. RPBE has no dispersion term, so can put a state that dispersion binds, as it does a large adsorbed molecule, far too high. The methods' agreement is therefore also counted without it. A value “on a cluster” is a hybrid's on the slab, corrected to the named method on a cluster that is cut from it, and so isn't independent of that hybrid's."], "members": [{"member": "amorphous SiO₂ with 1.4 free OH per nm²; site 2; (*O)SiF₃; bond to *O (a back bond)", "note": "Its value was withheld."}, {"member": "amorphous SiO₂ with 4.1 OH per nm²; site 1; (*O)SiF₃; bond to *O (a back bond)", "note": "Its value was withheld."}, {"member": "amorphous SiO₂ with 4.1 OH per nm²; site 3; (*O)SiF₃; bond to *O (a back bond)", "note": "Its value was withheld."}, {"member": "α-cristobalite SiO₂(101) with 4.9 NH₂ per nm²; site 1; (*O)SiF₃; bond to *O (a back bond)", "note": "Its own record lists a doubt.", "r²SCAN+rVV10": 2.65, "CCSD(T) on a cluster": 3.29, "HSE06-D3(BJ)": 2.95, "rev-vdW-DF2": 2.47, "RPBE": 2.98, "ωB97M-V on a cluster": 3.31}, {"member": "α-cristobalite SiO₂(101) with 4.9 single silanols per nm²; site 1; (*O)SiF₃; bond to *O (a back bond)", "note": "Its own record lists a doubt. Its saddle is very loose, or another motion's.", "r²SCAN+rVV10": 2.51, "CCSD(T) on a cluster": 3.15, "HSE06-D3(BJ)": 2.83, "rev-vdW-DF2": 2.28, "RPBE": 2.75, "ωB97M-V on a cluster": 3.21}, {"member": "α-quartz SiO₂(10-10) with 7.6 vicinal silanols per nm²; site 1; (*O)SiF₃; bond to *O (a back bond)", "note": "Its value was withheld."}, {"member": "β-Si₃N₄(0001) with 6.0 NH₂ and 6.0 NH per nm²; site 1; (*N)SiF₃; bond to *N (a back bond)", "note": "Its own record lists a doubt. It counts from a form of the surface 0.13 eV below the prepared one.", "r²SCAN+rVV10": 0.8, "HSE06-D3(BJ)": 1.02, "rev-vdW-DF2": 0.7, "RPBE": 1.48, "ωB97M-V on a cluster": 1.38}], "agreement": {"margin": 0.03, "all methods but CCSD(T) on a cluster and RPBE and ωB97M-V on a cluster": {"on_each_member's_sign": {"agree": 3, "disagree": 0}, "on_each_pair's_order": {"agree": 3, "disagree": 0}}, "all methods": {"on_each_member's_sign": {"agree": 3, "disagree": 0}, "on_each_pair's_order": {"agree": 3, "disagree": 0}}, "HSE06-D3(BJ) against r²SCAN+rVV10": {"on_each_member's_sign": {"agree": 3, "disagree": 0}, "on_each_pair's_order": {"agree": 3, "disagree": 0}, "mean_difference": 0.28, "mean_absolute_difference_as_percent_of_the_mean_size": 14.1, "mean_absolute_difference_in_changes_between_members_as_percent_of_their_mean_size": 5.4}, "rev-vdW-DF2 against r²SCAN+rVV10": {"on_each_member's_sign": {"agree": 3, "disagree": 0}, "on_each_pair's_order": {"agree": 3, "disagree": 0}, "mean_difference": -0.17, "mean_absolute_difference_as_percent_of_the_mean_size": 8.6, "mean_absolute_difference_in_changes_between_members_as_percent_of_their_mean_size": 7.0}, "RPBE against r²SCAN+rVV10": {"on_each_member's_sign": {"agree": 3, "disagree": 0}, "on_each_pair's_order": {"agree": 3, "disagree": 0}, "mean_difference": 0.417, "mean_absolute_difference_as_percent_of_the_mean_size": 21.0, "mean_absolute_difference_in_changes_between_members_as_percent_of_their_mean_size": 23.8}, "ωB97M-V on a cluster against r²SCAN+rVV10": {"on_each_member's_sign": {"agree": 3, "disagree": 0}, "on_each_pair's_order": {"agree": 3, "disagree": 0}, "mean_difference": 0.647, "mean_absolute_difference_as_percent_of_the_mean_size": 32.6, "mean_absolute_difference_in_changes_between_members_as_percent_of_their_mean_size": 6.5}, "CCSD(T) on a cluster against r²SCAN+rVV10": {"on_each_member's_sign": {"agree": 2, "disagree": 0}, "on_each_pair's_order": {"agree": 1, "disagree": 0}, "mean_difference": 0.64, "mean_absolute_difference_as_percent_of_the_mean_size": 24.8, "mean_absolute_difference_in_changes_between_members_as_percent_of_their_mean_size": 0.0}}}, {"quantity": "the adsorption energy, in eV", "methods_and_checks": ["Plane-wave PAW DFT on slabs in VASP 6.6.1, with no zero-point terms. A learned potential proposed the structures, r²SCAN+rVV10 converged them, and any other method is a single point on those. Where 17 saddles from the same search were set against experiments, mostly for small molecules on silicon and metals, r²SCAN+rVV10's energy from the gas was off by 0.38 eV on average (70% of their mean size), and too low in 16. Against seven measured activation energies of eliminations from silanes, halodisilanes and germanes in the gas, r²SCAN+rVV10 with zero-point terms was off by 0.18 eV on average (8%), and missed our mark on the changes between like reactions (0.28 eV off, or about 100% of their mean size). On those molecules ωB97M-V (7%) and CCSD(T) (5%) met our marks. The highest step of one atom's removal didn't predict the measured activation energies of eight whole etches of Si and SiO₂, and missed our mark. Three of those, all by halogens or their atoms, had a stage for which no path to a stable product was found, and the other five were off by 0.8 eV on average (about 80%). These checks, and any counts of repeated searches, are from calculations in our DFT code, another code. The quickest 26 of 28 steps that were searched afresh in both codes had the same sort of outcome, though in one a search found only a part of the path. Their r²SCAN+rVV10 barriers and other energies differed by a mean 0.018 eV (under 2%), and by at most 0.05 eV but for two reaction energies (0.13 and 0.28 eV), whose searches probably found different products. The other 2 weren't compared. RPBE has no dispersion term, so can put a state that dispersion binds, as it does a large adsorbed molecule, far too high. The methods' agreement is therefore also counted without it. A value “on a cluster” is a hybrid's on the slab, corrected to the named method on a cluster that is cut from it, and so isn't independent of that hybrid's."], "members": [{"member": "amorphous SiO₂ with 1.4 free OH per nm²; site 2; (*O)SiF₃; bond to *O (a back bond)", "note": "Its own record lists a doubt.", "r²SCAN+rVV10": -0.38, "HSE06-D3(BJ)": -0.33, "rev-vdW-DF2": -0.35, "RPBE": 0.19, "ωB97M-V on a cluster": -0.3}, {"member": "amorphous SiO₂ with 4.1 OH per nm²; site 1; (*O)SiF₃; bond to *O (a back bond)", "note": "Its own record lists a doubt.", "r²SCAN+rVV10": -0.3, "CCSD(T) on a cluster": -0.25, "HSE06-D3(BJ)": -0.27, "rev-vdW-DF2": -0.27, "RPBE": 0.13, "ωB97M-V on a cluster": -0.27}, {"member": "amorphous SiO₂ with 4.1 OH per nm²; site 3; (*O)SiF₃; bond to *O (a back bond)", "note": "Its own record lists a doubt.", "r²SCAN+rVV10": -0.4, "CCSD(T) on a cluster": -0.41, "HSE06-D3(BJ)": -0.43, "rev-vdW-DF2": -0.38, "RPBE": 0.23, "ωB97M-V on a cluster": -0.42}, {"member": "α-cristobalite SiO₂(101) with 4.9 NH₂ per nm²; site 1; (*O)SiF₃; bond to *O (a back bond)", "note": "Its own record lists a doubt.", "r²SCAN+rVV10": -0.55, "CCSD(T) on a cluster": -0.45, "HSE06-D3(BJ)": -0.4, "rev-vdW-DF2": -0.56, "RPBE": -0.13, "ωB97M-V on a cluster": -0.41}, {"member": "α-cristobalite SiO₂(101) with 4.9 single silanols per nm²; site 1; (*O)SiF₃; bond to *O (a back bond)", "note": "Its own record lists a doubt.", "r²SCAN+rVV10": -0.42, "CCSD(T) on a cluster": -0.37, "HSE06-D3(BJ)": -0.37, "rev-vdW-DF2": -0.39, "RPBE": 0.08, "ωB97M-V on a cluster": -0.37}, {"member": "α-quartz SiO₂(10-10) with 7.6 vicinal silanols per nm²; site 1; (*O)SiF₃; bond to *O (a back bond)", "note": "Its own record lists a doubt.", "r²SCAN+rVV10": -0.32, "CCSD(T) on a cluster": -0.26, "HSE06-D3(BJ)": -0.28, "rev-vdW-DF2": -0.29, "RPBE": 0.13, "ωB97M-V on a cluster": -0.27}, {"member": "β-Si₃N₄(0001) with 6.0 NH₂ and 6.0 NH per nm²; site 1; (*N)SiF₃; bond to *N (a back bond)", "note": "Its own record lists a doubt. It counts from a form of the surface 0.13 eV below the prepared one.", "r²SCAN+rVV10": -0.39, "HSE06-D3(BJ)": -0.38, "rev-vdW-DF2": -0.37, "RPBE": 0.04, "ωB97M-V on a cluster": -0.37}], "agreement": {"margin": 0.03, "all methods but RPBE and ωB97M-V on a cluster and CCSD(T) on a cluster": {"on_each_member's_sign": {"agree": 7, "disagree": 0}, "on_each_pair's_order": {"agree": 12, "disagree": 0, "too_close_to_tell": 9}}, "all methods": {"on_each_member's_sign": {"agree": 1, "disagree": 6}, "on_each_pair's_order": {"agree": 8, "disagree": 7, "too_close_to_tell": 6}}, "HSE06-D3(BJ) against r²SCAN+rVV10": {"on_each_member's_sign": {"agree": 7, "disagree": 0}, "on_each_pair's_order": {"agree": 12, "disagree": 0, "too_close_to_tell": 9}, "mean_difference": 0.0429, "mean_absolute_difference_as_percent_of_the_mean_size": 13.0, "mean_absolute_difference_in_changes_between_members_as_percent_of_their_mean_size": 66.0}, "rev-vdW-DF2 against r²SCAN+rVV10": {"on_each_member's_sign": {"agree": 7, "disagree": 0}, "on_each_pair's_order": {"agree": 15, "disagree": 0, "too_close_to_tell": 6}, "mean_difference": 0.0214, "mean_absolute_difference_as_percent_of_the_mean_size": 6.2, "mean_absolute_difference_in_changes_between_members_as_percent_of_their_mean_size": 15.5}, "RPBE against r²SCAN+rVV10": {"on_each_member's_sign": {"agree": 1, "disagree": 6}, "on_each_pair's_order": {"agree": 11, "disagree": 4, "too_close_to_tell": 6}, "mean_difference": 0.49, "mean_absolute_difference_as_percent_of_the_mean_size": 124.3, "mean_absolute_difference_in_changes_between_members_as_percent_of_their_mean_size": 101.0}, "ωB97M-V on a cluster against r²SCAN+rVV10": {"on_each_member's_sign": {"agree": 7, "disagree": 0}, "on_each_pair's_order": {"agree": 12, "disagree": 0, "too_close_to_tell": 9}, "mean_difference": 0.05, "mean_absolute_difference_as_percent_of_the_mean_size": 14.1, "mean_absolute_difference_in_changes_between_members_as_percent_of_their_mean_size": 63.9}, "CCSD(T) on a cluster against r²SCAN+rVV10": {"on_each_member's_sign": {"agree": 5, "disagree": 0}, "on_each_pair's_order": {"agree": 8, "disagree": 0, "too_close_to_tell": 2}, "mean_difference": 0.05, "mean_absolute_difference_as_percent_of_the_mean_size": 13.6, "mean_absolute_difference_in_changes_between_members_as_percent_of_their_mean_size": 38.3}}}, {"quantity": "the reaction energy, in eV", "methods_and_checks": ["Plane-wave PAW DFT on slabs in VASP 6.6.1, with no zero-point terms. A learned potential proposed the structures, r²SCAN+rVV10 converged them, and any other method is a single point on those. Where 17 saddles from the same search were set against experiments, mostly for small molecules on silicon and metals, r²SCAN+rVV10's energy from the gas was off by 0.38 eV on average (70% of their mean size), and too low in 16. Against seven measured activation energies of eliminations from silanes, halodisilanes and germanes in the gas, r²SCAN+rVV10 with zero-point terms was off by 0.18 eV on average (8%), and missed our mark on the changes between like reactions (0.28 eV off, or about 100% of their mean size). On those molecules ωB97M-V (7%) and CCSD(T) (5%) met our marks. The highest step of one atom's removal didn't predict the measured activation energies of eight whole etches of Si and SiO₂, and missed our mark. Three of those, all by halogens or their atoms, had a stage for which no path to a stable product was found, and the other five were off by 0.8 eV on average (about 80%). These checks, and any counts of repeated searches, are from calculations in our DFT code, another code. The quickest 26 of 28 steps that were searched afresh in both codes had the same sort of outcome, though in one a search found only a part of the path. Their r²SCAN+rVV10 barriers and other energies differed by a mean 0.018 eV (under 2%), and by at most 0.05 eV but for two reaction energies (0.13 and 0.28 eV), whose searches probably found different products. The other 2 weren't compared. RPBE has no dispersion term, so can put a state that dispersion binds, as it does a large adsorbed molecule, far too high. The methods' agreement is therefore also counted without it. A value “on a cluster” is a hybrid's on the slab, corrected to the named method on a cluster that is cut from it, and so isn't independent of that hybrid's."], "members": [{"member": "amorphous SiO₂ with 1.4 free OH per nm²; site 2; (*O)SiF₃; bond to *O (a back bond)", "note": "Its own record lists a doubt. It's to the lowest product found. The path's own is +1.43 eV in r²SCAN+rVV10.", "r²SCAN+rVV10": 1.38, "HSE06-D3(BJ)": 1.46, "rev-vdW-DF2": 1.28, "RPBE": 1.21}, {"member": "amorphous SiO₂ with 4.1 OH per nm²; site 1; (*O)SiF₃; bond to *O (a back bond)", "note": "Its own record lists a doubt. It's to the lowest product found. The path's own is +1.51 eV in r²SCAN+rVV10.", "r²SCAN+rVV10": 1.44, "HSE06-D3(BJ)": 1.44, "rev-vdW-DF2": 1.33, "RPBE": 1.14}, {"member": "amorphous SiO₂ with 4.1 OH per nm²; site 3; (*O)SiF₃; bond to *O (a back bond)", "note": "Its own record lists a doubt. It's to the lowest product found. The path's own is +1.57 eV in r²SCAN+rVV10.", "r²SCAN+rVV10": 1.32, "HSE06-D3(BJ)": 1.41, "rev-vdW-DF2": 1.28, "RPBE": 1.25}, {"member": "α-cristobalite SiO₂(101) with 4.9 NH₂ per nm²; site 1; (*O)SiF₃; bond to *O (a back bond)", "note": "Its own record lists a doubt.", "r²SCAN+rVV10": 1.52, "CCSD(T) on a cluster": 1.63, "HSE06-D3(BJ)": 1.56, "rev-vdW-DF2": 1.43, "RPBE": 1.2, "ωB97M-V on a cluster": 1.57}, {"member": "α-cristobalite SiO₂(101) with 4.9 single silanols per nm²; site 1; (*O)SiF₃; bond to *O (a back bond)", "note": "Its own record lists a doubt.", "r²SCAN+rVV10": 1.37, "CCSD(T) on a cluster": 1.49, "HSE06-D3(BJ)": 1.42, "rev-vdW-DF2": 1.27, "RPBE": 1.07, "ωB97M-V on a cluster": 1.43}, {"member": "α-quartz SiO₂(10-10) with 7.6 vicinal silanols per nm²; site 1; (*O)SiF₃; bond to *O (a back bond)", "note": "Its own record lists a doubt.", "r²SCAN+rVV10": 1.44, "CCSD(T) on a cluster": 1.51, "HSE06-D3(BJ)": 1.44, "rev-vdW-DF2": 1.28, "RPBE": 0.98, "ωB97M-V on a cluster": 1.45}, {"member": "β-Si₃N₄(0001) with 6.0 NH₂ and 6.0 NH per nm²; site 1; (*N)SiF₃; bond to *N (a back bond)", "note": "Its own record lists a doubt. It counts from a form of the surface 0.13 eV below the prepared one.", "r²SCAN+rVV10": 0.01, "HSE06-D3(BJ)": 0.09, "rev-vdW-DF2": 0.02, "RPBE": -0.19, "ωB97M-V on a cluster": 0.08}], "agreement": {"margin": 0.03, "all methods but RPBE and CCSD(T) on a cluster and ωB97M-V on a cluster": {"on_each_member's_sign": {"agree": 6, "disagree": 0, "too_close_to_tell": 1}, "on_each_pair's_order": {"agree": 11, "disagree": 0, "too_close_to_tell": 10}}, "all methods": {"on_each_member's_sign": {"agree": 6, "disagree": 1}, "on_each_pair's_order": {"agree": 9, "disagree": 8, "too_close_to_tell": 4}}, "HSE06-D3(BJ) against r²SCAN+rVV10": {"on_each_member's_sign": {"agree": 6, "disagree": 0, "too_close_to_tell": 1}, "on_each_pair's_order": {"agree": 12, "disagree": 0, "too_close_to_tell": 9}, "mean_difference": 0.0486, "mean_absolute_difference_as_percent_of_the_mean_size": 4.0, "mean_absolute_difference_in_changes_between_members_as_percent_of_their_mean_size": 9.7}, "rev-vdW-DF2 against r²SCAN+rVV10": {"on_each_member's_sign": {"agree": 6, "disagree": 0, "too_close_to_tell": 1}, "on_each_pair's_order": {"agree": 14, "disagree": 0, "too_close_to_tell": 7}, "mean_difference": -0.0843, "mean_absolute_difference_as_percent_of_the_mean_size": 7.2, "mean_absolute_difference_in_changes_between_members_as_percent_of_their_mean_size": 13.6}, "RPBE against r²SCAN+rVV10": {"on_each_member's_sign": {"agree": 6, "disagree": 0, "too_close_to_tell": 1}, "on_each_pair's_order": {"agree": 10, "disagree": 8, "too_close_to_tell": 3}, "mean_difference": -0.26, "mean_absolute_difference_as_percent_of_the_mean_size": 21.5, "mean_absolute_difference_in_changes_between_members_as_percent_of_their_mean_size": 32.4}, "ωB97M-V on a cluster against r²SCAN+rVV10": {"on_each_member's_sign": {"agree": 3, "disagree": 0, "too_close_to_tell": 1}, "on_each_pair's_order": {"agree": 5, "disagree": 0, "too_close_to_tell": 1}, "mean_difference": 0.0475, "mean_absolute_difference_as_percent_of_the_mean_size": 4.4, "mean_absolute_difference_in_changes_between_members_as_percent_of_their_mean_size": 4.1}, "CCSD(T) on a cluster against r²SCAN+rVV10": {"on_each_member's_sign": {"agree": 3, "disagree": 0}, "on_each_pair's_order": {"agree": 2, "disagree": 0, "too_close_to_tell": 1}, "mean_difference": 0.1, "mean_absolute_difference_as_percent_of_the_mean_size": 6.9, "mean_absolute_difference_in_changes_between_members_as_percent_of_their_mean_size": 33.3}}}]}